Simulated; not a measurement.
{"formula": "BaRh2In2", "space_group": "I4/mmm", "property": "Bader charges", "method": {"name": "r²SCAN, with Bader's analysis of the density", "program": "our DFT code", "known_error": "In our tests on over 100 crystals, our DFT code's and VASP's mean charges of an element differed by 0.01 e in the median, and by about 0.3 e at most, in perchlorates, where our DFT code's match a calculation with all the electrons."}, "notes": ["A Bader charge is not an oxidation state: in a salt it's usually smaller, and in an alloy it also counts how the atoms share the space.", "Our own script averages the atoms' charges, and gives any maximum of the density on a bond between two like atoms of a non-metal or metalloid to those atoms.", "Electrons between the atoms, as in an electride, count as an atom's unless the density has a maximum there."], "caution": "The crystal's structure or ground state is in some doubt; see the notes after the results.", "values": {"mean_charges_e": {"Ba": 1.3, "Rh": -0.78, "In": 0.13}, "mean_basin_volumes_Å3": {"Ba": 26.6, "Rh": 23.8, "In": 23.0}}, "structure": {"cell": {"a": 4.717, "c": 10.813}, "sites": [["Ba", "2a", 0, 0, 0], ["Rh", "4d", 0, 0.5, 0.25], ["In", "4e", 0, 0, 0.3591]], "relaxed_in": "r²SCAN", "starting_structure": "a calculated one from the Open Quantum Materials Database"}, "ground_state": {"method": "r²SCAN", "program": "our DFT code", "energy_above_hull_meV_per_atom": 36, "magnetic_order": "none"}, "notes_on_the_results": {"notes": ["The remaining notes are on the crystal's structure and ground state.", "Another structure of this formula, one from Alexandria in space group Fddd, lies 26 meV per atom below the crystal."]}, "run_times": {"this_property": ["Our DFT code, r²SCAN single point with Bader charges (5 atoms, 864 k-points): 24 s on 4 vCPUs (Intel Xeon)."]}}